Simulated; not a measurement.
{"formula": "CoIr6B3", "space_group": "P2_1/m", "property": "magnetic ground state among collinear orders", "method": {"name": "r²SCAN", "program": "dft", "known_error": "On metals of V to Ni other than oxides and halides in our tests, it told rightly whether a magnet has a net moment or is an antiferromagnet in 82 of 96, made strong magnets' net moments 14% too large on average, and gave moments to 13 of 22 that have no magnetic order. Its competing phases and elements may have used any of our builds. Put on one zero, their energies agreed within 0.13 meV per atom in nine of ten, but about one magnetic run in fifty ended in another state."}, "notes": ["The moments are spins alone, and a site's is that within a sphere whose radius is about 0.4 of its atom's shortest bond.", "A label such as Ir1 counts that element's sites, in the structure's order.", "The values with spin–orbit coupling rest on a further run, with no atom moved and the spins started along c. All the others leave it out.", "The polarisation is averaged over about 0.1 eV.", "Moments that are too large can reverse the polarisation's sign, as they do in iron.", "r²SCAN puts the magnetic metals Cr, Fe and Co too low in energy beside many of their compounds, so one that has been made can seem unstable, most of all where that element is among its competing phases.", "In our tests r²SCAN made most magnetic metals' net moments too large, a few by over half. A weak moment can be several times too large, and even a large one may not be real."], "caution": "Some of these results are doubtful; see the notes after them.", "values": {"magnetic_order": "ferromagnetic", "kind_of_order_is_decided_in_this_method": false, "net_moment_μB_per_formula_unit": 2.38, "magnetisation_T": 0.23, "site_moments_μB": {"Co": 2.1, "Ir1": 0.16, "Ir4": 0.1, "Ir5": 0.04, "Ir6": 0.09}, "spin_polarisation_at_fermi_level_percent": 8, "with_spin_orbit": {"sizes_of_spin_moments_μB": {"Co": 2.09, "Ir": {"from": 0.01, "to": 0.16}}, "net_spin_moment_μB_per_formula_unit": 2.41}, "without_it_on_the_same_k_points": {"sizes_of_spin_moments_μB": {"Co": 2.1, "Ir": {"from": 0.01, "to": 0.16}}, "net_spin_moment_μB_per_formula_unit": 2.42}, "list_of_orders": [{"order": "parallel spins", "energy_meV_per_magnetic_atom": 0}, {"order": "spins opposed in none of the Co–Co pairs at 2.69 Å, none at 7.86 Å and all at 8.39 Å", "energy_meV_per_magnetic_atom": 3.7}, {"order": "spins opposed in none of the Co–Co pairs at 2.69 Å, half at 7.86 Å and half at 8.39 Å", "energy_meV_per_magnetic_atom": 8.7}, {"order": "spins opposed in none of the Co–Co pairs at 2.69 Å, all at 7.86 Å and none at 8.39 Å", "energy_meV_per_magnetic_atom": 14.4}, {"order": "spins opposed in all of the Co–Co pairs at 2.69 Å, none at 7.86 Å and none at 8.39 Å", "energy_meV_per_magnetic_atom": 87}]}, "structure": {"cell": {"a": 9.524, "b": 2.775, "c": 9.951, "beta": 113.87}, "sites": [["Co", "2e", 0.0345, 0.25, 0.4016], ["Ir", "2e", 0.2181, 0.25, 0.6911], ["Ir", "2e", 0.3884, 0.25, 0.3069], ["Ir", "2e", 0.5314, 0.25, 0.8951], ["Ir", "2e", 0.7036, 0.25, 0.5131], ["Ir", "2e", 0.8475, 0.25, 0.0821], ["Ir", "2e", 0.8896, 0.25, 0.8019], ["B", "2e", 0.2134, 0.25, 0.0932], ["B", "2e", 0.4233, 0.25, 0.6504], ["B", "2e", 0.6554, 0.25, 0.1369]], "relaxed_in": "r²SCAN", "starting_structure": "a calculated one from the Alexandria database"}, "ground_state": {"method": "r²SCAN", "program": "dft", "energy_above_hull_meV_per_atom": 24}, "notes_on_the_results": {"notes": ["By their coarse meshes of k-points, the list's energies can be several meV off.", "The magnetic order is undecided, since the lowest states are too close to rank with confidence. One of them has opposed spins and no net moment, and the values are for another.", "This is the lowest state found from 12 collinear starts. The list's distances and energies, per Co, are from rougher runs with fewer k-points, on the structure relaxed from parallel spins. With the two compared states relaxed and with the full k-points, the best other state lies 2.9 meV per Co higher. The list leaves out further states, from +15.6 up."]}}